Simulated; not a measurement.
{"formula": "Tl2YInBr6", "space_group": "R3", "property": "relaxed structure and formation energy", "method": {"name": "r²SCAN+rVV10", "program": "our DFT code"}, "notes": ["A learned potential took the relaxation's first steps, and DFT finished it. No distortion of lower symmetry was looked for, except any that an order of spins or orbitals brings, so the crystal may be unstable against one.", "The values with spin–orbit coupling rest on a further run, with no atom moved. All the others leave it out. In our tests on six compounds, our DFT code and VASP differed by 0.01 eV per atom on average in the coupling's effect on the formation energy.", "The hull is built from a list of measured and predicted phases of these elements, in the same method. Most of those were relaxed by a learned potential and then loosely by DFT, which in a few left the potential's cell as it was.", "In our tests the cohesive energies of 22 transition metals missed by 0.4 eV per atom on average, and a compound carries its elements' errors in proportion.", "Without spin–orbit coupling, which lowers free atoms of Tl, Pb, Bi and Po, the cohesive energy is too high.", "A label such as Tl1 counts that element's sites, in the structure's order.", "Our list of phases has no other structure of this formula, so none was compared.", "The gap of a halide in r²SCAN+rVV10 is typically 25 to 35% too narrow, by our tests.", "With spin–orbit coupling a gap in r²SCAN+rVV10 is usually too narrow, so it needn't be nearer the real one than the gap without."], "caution": "Some of these results are doubtful; see the notes after them.", "structure": {"cell": {"a": 8.26, "c": 17.996}, "sites": [["Tl", "3a", 0, 0, 0], ["Tl", "3a", 0, 0, 0.4738], ["Y", "3a", 0, 0, 0.7107], ["In", "3a", 0, 0, 0.229], ["Br", "9b", 0.021, 0.4104, 0.4575], ["Br", "9b", 0.0734, 0.6777, 0.2807]], "relaxed_in": "r²SCAN+rVV10", "before_relaxation": {"source": "a calculated one from the Alexandria database", "space_group": "R3", "cell": {"a": 8.141, "c": 20.936}, "sites": [["Tl", "3a", 0, 0, 0], ["Tl", "3a", 0, 0, 0.4897], ["Y", "3a", 0, 0, 0.6959], ["In", "3a", 0, 0, 0.2049], ["Br", "9b", 0.022, 0.4047, 0.4351], ["Br", "9b", 0.0733, 0.6939, 0.2785]]}}, "values": {"formation_energy_eV_per_atom": -1.354, "energy_above_hull_meV_per_atom": 63, "cohesive_energy_eV_per_atom": 3.41, "band_gap_eV": 2.86, "gap_is_direct": false, "least_direct_gap_eV": 2.88, "density_g_per_cm3": 5.12, "volume_Å3_per_atom": 35.44, "magnetic_order": "none", "formation_energy_with_spin_orbit_eV_per_atom": -1.315, "band_gap_with_spin_orbit_eV": 2.64, "least_direct_gap_with_spin_orbit_eV": 2.73, "dimensions_of_bonding": 3, "is_polar": true, "nearest_neighbours_Å": {"Y–Br": 2.78, "In–Br": 3.15, "Tl–Br": 3.27}, "neighbours": {"Tl1": "6 Br (3 at 3.27 and 3 at 3.48 Å)", "Tl2": "6 Br (3 at 3.32 and 3 at 3.34 Å)", "Y": "6 Br (3 at 2.78 and 3 at 2.80 Å) [YBr₆ octahedron, angles 85 to 96°]", "In": "6 Br (3 at 3.15 and 3 at 3.27 Å)", "Br1": "1 Y at 2.78 Å, 1 In at 3.27 Å and 2 Tl at 3.32 and 3.48 Å", "Br2": "1 Y at 2.80 Å, 1 In at 3.15 Å and 2 Tl at 3.27 and 3.34 Å"}, "lowest_mixture_of_other_formulas": [{"formula": "Tl2YBr5", "space_group": "Pnma", "share_of_atoms": 0.8, "formation_energy_eV_per_atom": -1.586, "structure_is_by_analogy": true}, {"formula": "InBr", "space_group": "Cmcm", "share_of_atoms": 0.2, "formation_energy_eV_per_atom": -0.741, "structure_is_from": "the Materials Project"}], "energy_above_that_mixture_meV_per_atom": 63}, "notes_on_the_results": {"notes": ["The crystal's relaxation moved far from the starting structure.", "Through its 6 Br, Tl1 shares a face with 1 In, edges with 3 Y, and corners with 6 Tl (Tl–Br–Tl 105 to 126°) and 3 In. Through its 6 Br, Tl2 shares a face with 1 Y, edges with 3 In, and corners with 6 Tl (Tl–Br–Tl 105 to 126°) and 3 Y. Through its 6 Br, Y shares a face with 1 Tl, edges with 3 Tl, and corners with 3 Tl and 6 In. Through its 6 Br, In shares a face with 1 Tl, edges with 3 Tl, and corners with 3 Tl and 6 Y.", "The formation energy is relative to hcp Tl, hcp Y (ferromagnetic in r²SCAN+rVV10, unlike the real metal; the moments lower that metal by about 40 meV per Y atom), fcc In and solid Br₂.", "No moments survive from a start with parallel spins.", "The band gap is indirect, from the zone-boundary point k = (0, 0, 1.5) to a point near k = (0.3, −0.15, 1.44). At their nearest, the two edges' k-points lie 0.23 Å⁻¹ apart. The least direct gap lies at the zone-boundary point k = (0, 0, 1.5). Here k is in the reciprocal axes of the conventional cell."], "on_the_method": {"known_error": "On compounds with a large volume per atom in our tests, it missed measured formation enthalpies by 0.06 eV per atom and volumes by 1.7% on average. Its competing phases and elements may have used any of our builds. Put on one zero, their energies agreed within 0.13 meV per atom in nine of ten, but about one magnetic run in fifty ended in another state."}}, "run_times": {"relaxation_and_ground_state": ["The learned potential PET-MAD, first guess at the structure, which DFT may not use (10 atoms): 12 s on 4 vCPUs (AMD EPYC).", "Our DFT code, r²SCAN+rVV10 single point, 2 runs (10 atoms, 3×3×3 k-mesh): 8 s and 21 s (spin-polarised) on 4 vCPUs (Intel Xeon).", "Our DFT code, r²SCAN+rVV10 relaxation, 2 runs (10 atoms, 3×3×3 k-mesh): 14 s (2 steps) and 33 s (9 steps) on 4 vCPUs (Intel Xeon).", "Our DFT code, r²SCAN+rVV10 relaxation (10 atoms, 5×5×5 k-mesh, 2 steps): 9 s on 16 vCPUs (Intel Xeon).", "Our DFT code, r²SCAN+rVV10 single point with band energies (10 atoms, 3×3×3 k-mesh, bands at 48 k-points): 10 s on 16 vCPUs (Intel Xeon).", "Our DFT code, r²SCAN+rVV10 single point with band energies (10 atoms, 3×3×3 k-mesh, bands at 18 k-points): 15 s on 4 vCPUs (Intel Xeon).", "Our DFT code, r²SCAN+rVV10+SOC single point with band energies, 2 runs (10 atoms, 3×3×3 k-mesh): 9 s (bands at 9 k-points) and 18 s (with a search for the band edges over many further k-points) on 16 vCPUs (Intel Xeon).", "Together these used 19 vCPU-minutes."]}}